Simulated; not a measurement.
{"series": "Ions by the loss of O from MO2I, in the gas", "what_changes": "the central atom, M", "about": "These values are gathered from the members' own records, and the series may have further members that aren't given here. A pair of members is compared in the methods that have both. The methods disagree on it if two put it in opposite orders, each by more than any stated margin, and it's otherwise too close to tell if one is within that margin. Signs are counted likewise. A percentage is null where the mean size is within the margin. Agreement between methods doesn't show that they're right.", "quantities": [{"quantity": "the threshold at 0 K of dissociative attachment, with the electron on what is lost, in eV", "methods_and_checks": ["A threshold is the least energy that an electron has to bring for the parts at rest, with no barrier or resonance calculated, and a negative one means that the step gives out energy. Single points in PySCF, in a triple-zeta basis with diffuse functions (quadruple zeta for CCSD(T)), on ωB97X-D3(BJ) structures, with a shared spin–orbit shift and, unless the value is vertical, zero-point energy. A member may never have been made. Each ion has the lowest form that any start reached. Other isomers weren't searched for, and may lie lower. Thresholds of attachment aren't checked against measurements."], "members": [{"member": "e⁻ + TaO2I → TaOI + O⁻", "note": "The singlet of TaOI lies too close to its triplet to be sure of its spin.", "ωB97M-V": 5.47, "PBE0-D3(BJ)": 5.45, "r²SCAN-D4": 5.59, "B2GP-PLYP-D3(BJ)": 5.77, "CCSD(T)": 5.69}, {"member": "e⁻ + MoO2I → MoOI + O⁻", "note": "ωB97M-V is 0.39 eV from CCSD(T) for this value, so the main value is unsure. CCSD(T) is unsure, since its triples move it by 0.62 eV for this value.", "ωB97M-V": 4.56, "PBE0-D3(BJ)": 4.65, "r²SCAN-D4": 4.98, "B2GP-PLYP-D3(BJ)": 5.15, "CCSD(T)": 4.95}, {"member": "e⁻ + WO2I → WOI + O⁻", "ωB97M-V": 5.5, "PBE0-D3(BJ)": 5.55, "r²SCAN-D4": 5.83, "B2GP-PLYP-D3(BJ)": 5.95, "CCSD(T)": 5.72}, {"member": "e⁻ + RuO2I → RuOI + O⁻", "note": "ωB97M-V is 0.73 eV from CCSD(T) for this value, so the main value is unsure. CCSD(T) is unsure, since its triples move it by 1.00 eV for this value. Its own record has more doubts.", "ωB97M-V": 3.18, "PBE0-D3(BJ)": 3.4, "r²SCAN-D4": 3.89, "B2GP-PLYP-D3(BJ)": 4.14, "CCSD(T)": 3.91}, {"member": "e⁻ + IrO2I → IrOI + O⁻", "note": "The methods disagree on the spin of IrOI: the triplet is lower in PBE0-D3(BJ), by up to 0.02 eV. The relaxed IrOI is taken as the singlet in every method. ωB97M-V is 0.44 eV from CCSD(T) for this value, so the main value is unsure. Its own record has more doubts.", "ωB97M-V": 3.47, "PBE0-D3(BJ)": 3.73, "r²SCAN-D4": 4.05, "B2GP-PLYP-D3(BJ)": 4.26, "CCSD(T)": 3.91}, {"member": "e⁻ + PO2I → POI + O⁻", "ωB97M-V": 3.49, "PBE0-D3(BJ)": 3.59, "r²SCAN-D4": 3.65, "B2GP-PLYP-D3(BJ)": 3.59, "CCSD(T)": 3.6}, {"member": "e⁻ + AsO2I → AsOI + O⁻", "ωB97M-V": 1.4, "PBE0-D3(BJ)": 1.55, "r²SCAN-D4": 1.63, "B2GP-PLYP-D3(BJ)": 1.59, "CCSD(T)": 1.69}], "agreement": {"margin": 0.05, "all methods": {"on_each_member's_sign": {"agree": 7, "disagree": 0}, "on_each_pair's_order": {"agree": 17, "disagree": 1, "too_close_to_tell": 3}}, "PBE0-D3(BJ) against ωB97M-V": {"on_each_member's_sign": {"agree": 7, "disagree": 0}, "on_each_pair's_order": {"agree": 19, "disagree": 0, "too_close_to_tell": 2}, "mean_difference": 0.121, "mean_absolute_difference_as_percent_of_the_mean_size": 3.3, "mean_absolute_difference_in_changes_between_members_as_percent_of_their_mean_size": 6.9}, "r²SCAN-D4 against ωB97M-V": {"on_each_member's_sign": {"agree": 7, "disagree": 0}, "on_each_pair's_order": {"agree": 18, "disagree": 1, "too_close_to_tell": 2}, "mean_difference": 0.364, "mean_absolute_difference_as_percent_of_the_mean_size": 9.4, "mean_absolute_difference_in_changes_between_members_as_percent_of_their_mean_size": 15.6}, "B2GP-PLYP-D3(BJ) against ωB97M-V": {"on_each_member's_sign": {"agree": 7, "disagree": 0}, "on_each_pair's_order": {"agree": 18, "disagree": 1, "too_close_to_tell": 2}, "mean_difference": 0.483, "mean_absolute_difference_as_percent_of_the_mean_size": 12.5, "mean_absolute_difference_in_changes_between_members_as_percent_of_their_mean_size": 22.6}, "CCSD(T) against ωB97M-V": {"on_each_member's_sign": {"agree": 7, "disagree": 0}, "on_each_pair's_order": {"agree": 17, "disagree": 1, "too_close_to_tell": 3}, "mean_difference": 0.343, "mean_absolute_difference_as_percent_of_the_mean_size": 8.9, "mean_absolute_difference_in_changes_between_members_as_percent_of_their_mean_size": 13.7}}}, {"quantity": "the threshold at 0 K of dissociative ionisation, in eV", "methods_and_checks": ["A threshold is the least energy that an electron has to bring for the parts at rest, with no barrier or resonance calculated, and a negative one means that the step gives out energy. Single points in PySCF, in a triple-zeta basis with diffuse functions (quadruple zeta for CCSD(T)), on ωB97X-D3(BJ) structures, with a shared spin–orbit shift and, unless the value is vertical, zero-point energy. A member may never have been made. Each ion has the lowest form that any start reached. Other isomers weren't searched for, and may lie lower. The check that follows covers only the members that are marked as within it. On 16 measured thresholds of dissociative ionisation (of halomethanes, three hydrides and three carbonyls), ωB97M-V is off by a mean of 0.25 eV (2.1%), which passes the limit of 3% that was set beforehand, as do its trends."], "members": [{"member": "e⁻ + TaO2I → TaOI⁺ + O + 2 e⁻", "ωB97M-V": 14.68, "PBE0-D3(BJ)": 14.52, "r²SCAN-D4": 14.76, "B2GP-PLYP-D3(BJ)": 14.7, "CCSD(T)": 14.7}, {"member": "e⁻ + WO2I → WOI⁺ + O + 2 e⁻", "ωB97M-V": 15.21, "PBE0-D3(BJ)": 15.1, "r²SCAN-D4": 15.45, "B2GP-PLYP-D3(BJ)": 15.35, "CCSD(T)": 15.28}, {"member": "e⁻ + RuO2I → RuOI⁺ + O + 2 e⁻", "note": "The methods disagree on the spin of RuOI⁺: the quintet is lower in r²SCAN-D4, by up to 0.09 eV. The relaxed RuOI⁺ is taken as the singlet in every method. ωB97M-V is 0.49 eV from CCSD(T) for this value, so the main value is unsure. Its own record has more doubts.", "ωB97M-V": 13.57, "PBE0-D3(BJ)": 13.72, "r²SCAN-D4": 14.28, "B2GP-PLYP-D3(BJ)": 14.3, "CCSD(T)": 14.06}, {"member": "e⁻ + IrO2I → IrOI⁺ + O + 2 e⁻", "note": "CCSD(T) is unsure, since its triples move it by 0.75 eV for this value. The quartet of IrOI⁺ lies too close to its doublet to be sure of its spin. Its own record has more doubts.", "ωB97M-V": 14.3, "PBE0-D3(BJ)": 14.26, "r²SCAN-D4": 14.59, "B2GP-PLYP-D3(BJ)": 14.92, "CCSD(T)": 14.64}, {"member": "e⁻ + PO2I → POI⁺ + O + 2 e⁻", "ωB97M-V": 14.51, "PBE0-D3(BJ)": 14.66, "r²SCAN-D4": 14.86, "B2GP-PLYP-D3(BJ)": 14.56, "CCSD(T)": 14.63}, {"member": "e⁻ + AsO2I → AsOI⁺ + O + 2 e⁻", "ωB97M-V": 12.29, "PBE0-D3(BJ)": 12.47, "r²SCAN-D4": 12.69, "B2GP-PLYP-D3(BJ)": 12.41, "CCSD(T)": 12.57}], "agreement": {"margin": 0.05, "all methods": {"on_each_member's_sign": {"agree": 6, "disagree": 0}, "on_each_pair's_order": {"agree": 12, "disagree": 3}}, "PBE0-D3(BJ) against ωB97M-V": {"on_each_member's_sign": {"agree": 6, "disagree": 0}, "on_each_pair's_order": {"agree": 14, "disagree": 1}, "mean_difference": 0.0283, "mean_absolute_difference_as_percent_of_the_mean_size": 0.9, "mean_absolute_difference_in_changes_between_members_as_percent_of_their_mean_size": 14.7}, "r²SCAN-D4 against ωB97M-V": {"on_each_member's_sign": {"agree": 6, "disagree": 0}, "on_each_pair's_order": {"agree": 14, "disagree": 1}, "mean_difference": 0.345, "mean_absolute_difference_as_percent_of_the_mean_size": 2.4, "mean_absolute_difference_in_changes_between_members_as_percent_of_their_mean_size": 20.3}, "B2GP-PLYP-D3(BJ) against ωB97M-V": {"on_each_member's_sign": {"agree": 6, "disagree": 0}, "on_each_pair's_order": {"agree": 13, "disagree": 2}, "mean_difference": 0.28, "mean_absolute_difference_as_percent_of_the_mean_size": 2.0, "mean_absolute_difference_in_changes_between_members_as_percent_of_their_mean_size": 29.1}, "CCSD(T) against ωB97M-V": {"on_each_member's_sign": {"agree": 6, "disagree": 0}, "on_each_pair's_order": {"agree": 14, "disagree": 0, "too_close_to_tell": 1}, "mean_difference": 0.22, "mean_absolute_difference_as_percent_of_the_mean_size": 1.6, "mean_absolute_difference_in_changes_between_members_as_percent_of_their_mean_size": 18.3}}}, {"quantity": "the threshold at 0 K of dissociative attachment, with the electron on what remains, in eV", "methods_and_checks": ["A threshold is the least energy that an electron has to bring for the parts at rest, with no barrier or resonance calculated, and a negative one means that the step gives out energy. Single points in PySCF, in a triple-zeta basis with diffuse functions (quadruple zeta for CCSD(T)), on ωB97X-D3(BJ) structures, with a shared spin–orbit shift and, unless the value is vertical, zero-point energy. A member may never have been made. Each ion has the lowest form that any start reached. Other isomers weren't searched for, and may lie lower. Thresholds of attachment aren't checked against measurements."], "members": [{"member": "e⁻ + TaO2I → TaOI⁻ + O", "ωB97M-V": 4.94, "PBE0-D3(BJ)": 5.04, "r²SCAN-D4": 5.25, "B2GP-PLYP-D3(BJ)": 5.27, "CCSD(T)": 5.03}, {"member": "e⁻ + WO2I → WOI⁻ + O", "note": "The methods disagree on the spin of WOI⁻: the singlet is lower in r²SCAN-D4, by up to 0.04 eV. The relaxed WOI⁻ is taken as the triplet in every method.", "ωB97M-V": 4.95, "PBE0-D3(BJ)": 5.22, "r²SCAN-D4": 5.76, "B2GP-PLYP-D3(BJ)": 5.45, "CCSD(T)": 5.18}, {"member": "e⁻ + RuO2I → RuOI⁻ + O", "note": "ωB97M-V is 0.72 eV from CCSD(T) for this value, so the main value is unsure. CCSD(T) is unsure, since its triples move it by 1.28 eV for this value.", "ωB97M-V": 1.99, "PBE0-D3(BJ)": 2.22, "r²SCAN-D4": 2.94, "B2GP-PLYP-D3(BJ)": 3.06, "CCSD(T)": 2.71}, {"member": "e⁻ + IrO2I → IrOI⁻ + O", "note": "The methods disagree on the spin of IrOI⁻: the quartet is lower in ωB97M-V, by up to 0.02 eV. The relaxed IrOI⁻ is taken as the doublet in every method. ωB97M-V is 0.44 eV from CCSD(T) for this value, so the main value is unsure. Its own record has more doubts.", "ωB97M-V": 2.16, "PBE0-D3(BJ)": 2.4, "r²SCAN-D4": 2.9, "B2GP-PLYP-D3(BJ)": 3.02, "CCSD(T)": 2.61}, {"member": "e⁻ + PO2I → POI⁻ + O", "ωB97M-V": 3.24, "PBE0-D3(BJ)": 3.12, "r²SCAN-D4": 3.29, "B2GP-PLYP-D3(BJ)": 3.23, "CCSD(T)": 3.28}, {"member": "e⁻ + AsO2I → AsOI⁻ + O", "ωB97M-V": 0.86, "PBE0-D3(BJ)": 0.89, "r²SCAN-D4": 1.1, "B2GP-PLYP-D3(BJ)": 1.05, "CCSD(T)": 1.17}], "agreement": {"margin": 0.05, "all methods": {"on_each_member's_sign": {"agree": 6, "disagree": 0}, "on_each_pair's_order": {"agree": 13, "disagree": 1, "too_close_to_tell": 1}}, "PBE0-D3(BJ) against ωB97M-V": {"on_each_member's_sign": {"agree": 6, "disagree": 0}, "on_each_pair's_order": {"agree": 14, "disagree": 0, "too_close_to_tell": 1}, "mean_difference": 0.125, "mean_absolute_difference_as_percent_of_the_mean_size": 5.5, "mean_absolute_difference_in_changes_between_members_as_percent_of_their_mean_size": 8.9}, "r²SCAN-D4 against ωB97M-V": {"on_each_member's_sign": {"agree": 6, "disagree": 0}, "on_each_pair's_order": {"agree": 13, "disagree": 0, "too_close_to_tell": 2}, "mean_difference": 0.517, "mean_absolute_difference_as_percent_of_the_mean_size": 17.1, "mean_absolute_difference_in_changes_between_members_as_percent_of_their_mean_size": 21.9}, "B2GP-PLYP-D3(BJ) against ωB97M-V": {"on_each_member's_sign": {"agree": 6, "disagree": 0}, "on_each_pair's_order": {"agree": 13, "disagree": 0, "too_close_to_tell": 2}, "mean_difference": 0.49, "mean_absolute_difference_as_percent_of_the_mean_size": 16.3, "mean_absolute_difference_in_changes_between_members_as_percent_of_their_mean_size": 25.0}, "CCSD(T) against ωB97M-V": {"on_each_member's_sign": {"agree": 6, "disagree": 0}, "on_each_pair's_order": {"agree": 13, "disagree": 1, "too_close_to_tell": 1}, "mean_difference": 0.307, "mean_absolute_difference_as_percent_of_the_mean_size": 10.1, "mean_absolute_difference_in_changes_between_members_as_percent_of_their_mean_size": 15.0}}}]}